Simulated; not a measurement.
{"formula": "Ga2SbP", "space_group": "I-42d", "property": "point defect", "of": {"defect": "Mg on Ga's site"}, "method": {"name": "HSE06 supercell at one k-point, with the atoms held where r²SCAN left them after a search in PBEsol, and corrected for its size", "program": "VASP 6.6.1, with our DFT code for the band gap and the permittivities, and pydefect 0.10.1 for the correction"}, "notes": ["Charges from +1 to −1 were calculated, in a supercell of 48 atoms whose images lie 10.8 Å apart. There, at one mean-value k-point, away from Γ, VASP relaxed ten defect structures with PBEsol, and then, with r²SCAN, the best at each charge that the defect held. A relaxation stops, often at its first step in the second functional, once it is predicted to gain under 4 meV more in the first or 8 meV in the second, and that gain is counted. One that runs out of steps may have up to 50 meV left. The size correction (after Kumagai and Oba) uses a static permittivity of 14.0.", "Only the nearest neighbours are listed, so longer bonds may be left out.", "A shallow level's depth isn't the hybrid's own, since the model takes its mass and permittivity from the study in r²SCAN.", "The remaining notes are on the crystal's structure and ground state.", "The gap in r²SCAN is typically 20 to 30% too narrow, by our tests.", "With spin–orbit coupling a gap in r²SCAN is usually too narrow, so it needn't be nearer the real one than the gap without."], "caution": "Some of these results are doubtful; see the notes after them.", "values": {"host_band_gap_eV": 1.6, "stable_charges": [0, -1], "transition_levels": [{"charges": "0/-1", "above_valence_band_eV": 0.03, "below_conduction_band_eV": 1.57, "kind": "shallow acceptor"}]}, "structure": {"cell": {"a": 5.795, "c": 11.494}, "sites": [["Ga", "8d", 0.2872, 0.25, 0.125], ["Sb", "4a", 0, 0, 0], ["P", "4b", 0, 0, 0.5]], "relaxed_in": "r²SCAN", "starting_structure": "a calculated one from the Alexandria database"}, "ground_state": {"method": "r²SCAN", "program": "our DFT code", "energy_above_hull_meV_per_atom": 37, "magnetic_order": "none"}, "notes_on_the_results": {"notes": ["VASP then ran HSE06 on two of the defect's structures and on the perfect cell, with the atoms held. Those are the states that were stable in r²SCAN or might become so, and the hybrid hasn't tested any other charge. The valence-band top is the perfect cell's highest level, moved by r²SCAN's step from its k-point to the true top, and the gap of 1.6 eV is HSE06's by our DFT code. These values leave out spin–orbit coupling, which narrows the ground state's gap by 0.10 eV.", "As the Fermi level rises through the gap, the defect's charge goes from 0 to −1. (0/−1) is shallow: no deeper state of its hole was found, and a hydrogen-like model with a calculated band mass of 0.39 free-electron masses binds it by roughly 0.027 eV. No positive state was found to be stable in the gap.", "Counting from the valence-band top, the study from r²SCAN's energies, in the same gap, has (0/−1) shallow, about 0.027 eV from the valence-band top by a hydrogen-like model.", "At a charge of −1, it has 2 P at 2.46 Å and 2 Sb at 2.73 Å, where Ga had 2 P at 2.38 Å and 2 Sb at 2.63 Å.", "In HSE06 some of the charge is in a band at a charge of 0, so that state is left out.", "These further numbers aren't settled. A state at a charge of 0 isn't counted, since some of the charge is in a band. If it is counted, then by HSE06's own states, at 0 and −1, (0/−1) lies 0.08 eV above the valence-band top. The energy of so spread a hole depends on the cell. At its one k-point, the perfect crystal's highest filled level lies 0.27 eV below the valence-band top, and the hole gains up to 0.11 eV by exchange with itself."], "on_the_method": {"known_error": "Only two deep acceptors' levels were checked, which were 0.06 and 0.13 eV deeper than measured."}}, "run_times": {"this_property": ["Our DFT code, r²SCAN single point (8 atoms, 75 k-points): 10 s on 4 vCPUs (Intel Xeon Platinum 8259CL).", "Our DFT code, HSE06 single point with band energies (8 atoms, 75 k-points, bands at 3 k-points): 62 s on 16 vCPUs (Intel Xeon).", "Our DFT code, r²SCAN single point with band energies (8 atoms, 5×5×5 k-mesh, bands at 4 k-points): 13 s on 4 vCPUs (Intel Xeon Platinum 8259CL).", "Our DFT code, r²SCAN DFPT Γ-point phonons, permittivity and Born charges with their ground state (8 atoms, 147 k-points, 9×9×9 k-mesh for the density and further k-points of its own for the field's response): 66 s on 16 vCPUs (AMD EPYC).", "pydefect, finite-size charge corrections, 10 runs: 2 to 3 s each on 4 vCPUs (Intel Xeon), summing to 23 s.", "Its runs, timed or not, include those on the perfect crystal, and the semilocal search for the defect's structures."]}}